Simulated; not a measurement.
{"formula": "FeBr2·4H2O", "space_group": "P2_1/c", "property": "lattice thermal conductivity", "of": {"temperature_K": 600}, "method": {"name": "the phonons' Boltzmann equation with three-phonon, four-phonon and isotope scattering but none by spins, and wave-like tunnelling between branches, on forces from r²SCAN+U+rVV10", "program": "The DFT code, phono3py 4.13 and FourPhonon 1.3, with our own scripts for the force constants", "known_error": "In our tests near 300 K, some in PBEsol, crystals that were too anharmonic for this method or had imaginary modes came out at 0.3 to 4 times the measured value."}, "notes": ["The crystal is taken as perfectly ordered, and any mixing of its elements on one kind of site, as in a solid solution, would usually lower the conductivity, and greatly if their masses differ widely.", "The forces are those of the ferromagnetic state that was calculated, at 0 K. Heat that the spins carry is left out, and so is their scattering of phonons. That scattering would lower the lattice's part, above all where the spins are disordered. In our test at 300 K, MnF₂, MnO and MnTe, and NiO and Fe₂O₃ with a U, came out at 0.7 to 1.4 times their measured conductivities, but Cr₂O₃ at 3.4 times.", "An element's sites are numbered in the order in which the structure lists them.", "Wavevectors q are in the reciprocal axes of the conventional cell.", "The remaining notes are on the crystal's structure and ground state.", "In our tests on oxides, the gap in r²SCAN with a U missed measured ones by 0.5 eV on average, and was about as often too wide as too narrow.", "r²SCAN+U+rVV10 can choose the wrong magnetic order, or give one to a crystal that really has none."], "caution": "Some of these results are doubtful; see the notes after them.", "structure": {"cell": {"a": 6.114, "b": 6.973, "c": 8.609, "beta": 110.57}, "sites": [["Fe", "2a", 0, 0, 0], ["O", "4e", 0.0006, 0.0002, 0.246], ["O", "4e", 0.2351, 0.2263, 0.0582], ["H", "4e", 0.1076, 0.5681, 0.213], ["H", "4e", 0.1099, 0.5671, 0.8409], ["H", "4e", 0.3406, 0.2341, 0.9954], ["H", "4e", 0.3402, 0.2343, 0.1738], ["Br", "4e", 0.3405, 0.7373, 0.0848]], "relaxed_in": "r²SCAN+U+rVV10 (U = 2.5 eV on Fe)", "starting_structure": "a calculated one from the Materials Project"}, "values": {"conductivity_W_per_m_K": null}, "ground_state": {"method": "r²SCAN+U+rVV10", "program": "dft", "energy_above_hull_meV_per_atom": 0, "magnetic_order": "ferromagnetic", "kind_of_order_is_decided_in_this_method": false}, "notes_on_the_results": {"notes": ["The conductivity isn't settled, since at 600 K the calculated widths of its phonons are on average 94.9% of their frequencies, counting none as over 100%, and we trust this perturbation theory only up to 8%. Without four-phonon scattering, whose calculated rates are unsure once they are so high, the mean width would be 12.0%. The fitted force constants give no imaginary phonon.", "Much of the heat would pass by tunnelling between modes, which this method overestimates in a crystal of weakly bound layers, chains or molecules. The solution itself came to 2.79 W/(m K), as a mean over directions. That and the figures below may be far off, and count as no values. In our tests, crystals that were too anharmonic mostly came out at 0.4 to 0.9 times their measured conductivities, but CuI at 4 times. The force constants were fitted to the forces in 70 randomly displaced supercells, with Born charges found by perturbation theory with PBEsol+U, on the crystal as relaxed in that, with a U of 3.5 eV on Fe.", "By direction, the solution came to 3.33 W/(m K) along a, 1.19 along b and 3.89 along c. The lowest isn't settled, since much of it is tunnelling between modes, which this method overestimates across weakly bound layers or chains. The middle principal value, 3.28, may be too high, since 99% of it is tunnelling between modes, which this method overestimates across weakly bound chains or molecules.", "The heat capacity is 2.61 MJ/(m³ K). In displacements as large as classical thermal motion's, the cubic forces are 30% of the harmonic ones. The strongest bonds set that figure, which says little of a loosely held atom. Over all the modes, most of which carry little heat, the phonons' widths are on average 94.9% of their frequencies, and would be 12.0% without four-phonon scattering. Four-phonon collisions make 84% of the scattering of those that carry the heat.", "Half of the heat is carried by phonons below 31 cm⁻¹, and nine tenths below 53, in a spectrum that reaches 3613 and whose widest gap runs from 1649 to 3472. Half is carried by free paths of over 1.1 nm, in modes that hold 0.33% of the heat capacity. Half is carried by phonons that are faster than 1.9 km/s, and half by those that live longer than 0.51 ps. These medians follow whichever modes still carry the heat, so more scattering can raise them.", "By frequency, 20% of the heat is carried below 20 cm⁻¹, and from there, in steps of 10 cm⁻¹, the shares are 27, 34, 7, 4, 2 and 1%, with 5% above 80. By branch, counted from the lowest at each wavevector, the first 6 carry 28, 33, 27, 2, 2 and 1%, and the other 84 together 7%.", "These are the 8 modes with the largest shares of the heat on this mesh of 175 wavevectors, each with its number of equivalent wavevectors, its frequency, speed and lifetime, and their joint share: branch 3 at q = (0, 1/5, 0), ×2, 27 cm⁻¹, 2.4 km/s, 2.0 ps, 8.7%; branch 2 at q = (0, 0, 1/5), ×2, 18 cm⁻¹, 2.2 km/s, 2.7 ps, 7.9%; branch 3 at q = (1/7, 0, 0), ×2, 35 cm⁻¹, 4.1 km/s, 0.56 ps, 5.5%; branch 2 at q = (0, 1/5, 1/5), ×4, 26 cm⁻¹, 2.0 km/s, 0.82 ps, 3.7%; branch 1 at q = (0, 0, 1/5), ×2, 16 cm⁻¹, 1.9 km/s, 1.7 ps, 3.5%; branch 2 at q = (1/7, 1/5, 0), ×4, 26 cm⁻¹, 2.0 km/s, 0.77 ps, 3.4%; branch 3 at q = (0, 1/5, 1/5), ×4, 38 cm⁻¹, 2.6 km/s, 0.41 ps, 3.2%; branch 3 at q = (0, 0, 1/5), ×2, 31 cm⁻¹, 3.6 km/s, 0.42 ps, 3.1%. The modes nearest Γ also stand for the longer waves that the mesh misses, so their shares, and those of the lowest frequencies, depend on the mesh. The four-phonon rates are sampled at random, so the lifetime and share of a mode that is scattered mostly that way can be far off.", "It would be 16% higher without four-phonon scattering, the same with one isotope of each element, and the same by relaxation times. Tunnelling between modes gives 99% of it, or 2.7 W/(m K), which is left out of the shares of the heat above. In grains of 100 nm, whose walls scatter every phonon, it is 2.78 W/(m K), or 100% as much. That includes 2.7 W/(m K) of tunnelling, which was calculated again with the walls' scattering added to the modes' widths. Of the heat in those grains, tunnelling aside, half is carried below 31 cm⁻¹ and nine tenths below 53, and the lowest three branches carry 88%. Tunnelling isn't calculated again for the mean values without four-phonon scattering and with one isotope of each element, but is held at 2.7 W/(m K).", "By the fitted force constants, the lowest optical mode at Γ is 54 cm⁻¹, moving the atoms mostly along b, with 69% of its kinetic energy on Br, 16% on Fe and 13% on O (12% on O2); and the lowest mode of the waves that double the cell, at q = (1/2, 0, 0), is 25 cm⁻¹, moving the atoms mostly along b, with 58% of its kinetic energy on Br, 21% on Fe and 19% on O. Under 40 cm⁻¹ the fit can be off by tens of cm⁻¹, and can hide a weak instability. A mode can be low because its atoms are heavy, so these shares needn't show which atom is held most loosely.", "At 600 K its phonons are strongly damped. Heat then also shifts their frequencies, which is left out, and can change the value by a third or more. The widths and the four-phonon share may be too high, and the conductivity too low, since the crystal has stiff bonds, with phonons up to 3613 cm⁻¹, and where such bonds swing, as in a molecular ion, this method can overstate four-phonon scattering. Hydrogen's zero-point motion is large, and its effect on the force constants is left out. In our test, r²SCAN gave LiH 1.5 times its measured conductivity, and NaH 3 times a pressed pellet's.", "A separate calculation of its harmonic spectrum, by frozen waves, found no imaginary mode at its own wavevectors.", "The remaining notes are on the crystal's structure and ground state.", "The magnetic order is undecided, since the lowest states are too close to rank with confidence.", "The gap depends on the order: in r²SCAN+U+rVV10 and on the same k-points, another state, with opposed spins and no net moment, has a gap that is 0.06 eV wider."]}, "run_times": {"this_property": ["Drawing of randomly displaced supercells: 3 s on 4 vCPUs (AMD EPYC).", "r²SCAN+U+rVV10 single point, 74 runs (spin-polarised): from 10 s (90 atoms, 4 k-points) to 2.4 min (150 atoms, 6 k-points) on 16 vCPUs, summing to 60 min.", "PBEsol+U single point, 2 runs (30 atoms, 24 k-points, spin-polarised): 16 to 17 s each on 4 vCPUs (Intel Xeon).", "PBEsol+U search for the lowest filling of the orbitals (30 atoms, 12 k-points, spin-polarised, light settings): 34 s on 4 vCPUs (Intel Xeon).", "PBEsol+U relaxation, 3 runs (30 atoms, spin-polarised): from 9 s (24 k-points, 2 steps) to 30 s (24 k-points, 10 steps) on 16 vCPUs (Intel Xeon), summing to 52 s.", "PBEsol+U single point with band energies, 2 runs (30 atoms, 120 k-points, spin-polarised): 19 s (bands at 11 k-points) and 33 s (bands at 75 k-points) on 16 vCPUs (Intel Xeon).", "PBEsol+U DFPT permittivity and Born charges with their ground state (30 atoms, 24 k-points, further k-points of its own for the field's response, spin-polarised): 98 s on 16 vCPUs (Intel Xeon).", "phono3py and FourPhonon, phonon Boltzmann transport with three-phonon scattering and randomly sampled four-phonon processes, after a fit of force constants to given forces (30 atoms, 175 three-phonon q-points): 7.2 min on 16 vCPUs (Intel Xeon).", "Together these used 19 vCPU-hours."]}}